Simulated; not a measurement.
{"formula": "C28H20CoN8O12", "space_group": "C2", "property": "electric field gradients and quadrupole couplings", "method": {"name": "r²SCAN+rVV10", "program": "dft", "known_error": "In our tests on 74 crystals, none a known magnet or with a U, 83 quadrupole couplings lay typically 10% from the measured ones, but small ones can be far off, and in four salts with nearly degenerate d orbitals Fe's Mössbauer splittings were mostly 1.6 to 3 times too large."}, "notes": ["The gradients are for atoms at rest. Vzz is the tensor's principal value of largest size. A coupling is the size of eQVzz/h, for the isotope's tabulated quadrupole moment Q (Stone, IAEA, INDC(NDS)-0833, 2021). A site's number counts its element's sites in the structure's order.", "The gradients are those of the magnetic state, whose order, uneven filling of the orbitals or slight distortion can give a site a gradient or an asymmetry that the structure's symmetry forbids. Where it makes a site's atoms differ, the largest is given. An NQR line leaves out the hyperfine field of that order, which would split it.", "Our tests had no ²H, and no ¹⁴N in a molecule. Where water or a CH₃, NH₃ or NH₄ group turns, a measured coupling is an average, and can be far smaller.", "The remaining notes are on the crystal's structure and ground state.", "Without a U, the gap in r²SCAN+rVV10 of a compound with moments on an open d shell can be several times too narrow.", "r²SCAN+rVV10 can choose the wrong magnetic order, or give one to a crystal that really has none."], "caution": "The crystal's structure or ground state is in some doubt; see the notes after the results.", "structure": {"cell": {"a": 21.456, "b": 6.297, "c": 10.77, "beta": 104.29}, "sites": [["Co", "2a", 0, -0.0039, 0], ["C", "4c", 0.0176, 0.4742, 0.4536], ["C", "4c", 0.0172, 0.8545, 0.4534], ["C", "4c", 0.0353, 0.6638, 0.4061], ["C", "4c", 0.0377, 0.3728, 0.1568], ["C", "4c", 0.0724, 0.6744, 0.3041], ["C", "4c", 0.0821, 0.812, 0.9138], ["C", "4c", 0.1228, 0.1754, 0.1966], ["C", "4c", 0.1363, 0.3463, 0.2769], ["C", "4c", 0.1257, 0.6956, 0.8493], ["C", "4c", 0.1385, 0.7858, 0.7404], ["C", "4c", 0.1521, 0.4997, 0.8933], ["C", "4c", 0.1775, 0.6786, 0.6767], ["C", "4c", 0.191, 0.3984, 0.8259], ["C", "4c", 0.2046, 0.4823, 0.7164], ["O", "4c", 0.055, 0.9787, 0.8616], ["O", "4c", 0.0705, 0.7393, 0.0149], ["O", "4c", 0.1676, 0.9557, 0.5331], ["O", "4c", 0.2047, 0.1151, 0.9659], ["O", "4c", 0.2204, 0.6771, 0.5], ["O", "4c", 0.241, 0.6156, 0.1791], ["N", "4c", 0.0609, 0.1939, 0.122], ["N", "4c", 0.0818, 0.4704, 0.2493], ["N", "4c", 0.1896, 0.7784, 0.5621], ["N", "4c", 0.2204, 0.1948, 0.8745], ["H", "4c", 0.0094, 0.4375, 0.8847], ["H", "4c", 0.0312, 0.3249, 0.4178], ["H", "4c", 0.0304, 1.0027, 0.4157], ["H", "4c", 0.0469, 0.7768, 0.2263], ["H", "4c", 0.1196, 0.7466, 0.3404], ["H", "4c", 0.1175, 0.9372, 0.706], ["H", "4c", 0.1527, 0.0419, 0.1866], ["H", "4c", 0.1433, 0.4286, 0.9789], ["H", "4c", 0.1783, 0.3925, 0.3492], ["H", "4c", 0.2344, 0.399, 0.6646]], "relaxed_in": "r²SCAN+rVV10", "starting_structure": "a measured one from the Crystallography Open Database"}, "values": {"sites": {"Co": {"Vzz_1e21_V_per_m2": 7.23, "asymmetry": 0.46, "Vzz_axis": "at 47° to its shortest bond (to N)", "isotope": "59Co", "quadrupole_coupling_size_MHz": 73.4, "highest_NQR_line_MHz": 15.4}, "C1": {"Vzz_1e21_V_per_m2": 2.73, "asymmetry": 0.08}, "C2": {"Vzz_1e21_V_per_m2": 2.73, "asymmetry": 0.14}, "C3": {"Vzz_1e21_V_per_m2": 2.56, "asymmetry": 0.55}, "C4": {"Vzz_1e21_V_per_m2": -1.84, "asymmetry": 0.18}, "C5": {"Vzz_1e21_V_per_m2": 3.4, "asymmetry": 0.36}, "C6": {"Vzz_1e21_V_per_m2": 3.35, "asymmetry": 0.19}, "C7": {"Vzz_1e21_V_per_m2": -1.94, "asymmetry": 0.11}, "C8": {"Vzz_1e21_V_per_m2": -2.42, "asymmetry": 0.6}, "C9": {"Vzz_1e21_V_per_m2": 2.61, "asymmetry": 0.17}, "C10": {"Vzz_1e21_V_per_m2": 4.07, "asymmetry": 0.22}, "C11": {"Vzz_1e21_V_per_m2": 4.07, "asymmetry": 0.27}, "C12": {"Vzz_1e21_V_per_m2": -2.92, "asymmetry": 0.67}, "C13": {"Vzz_1e21_V_per_m2": -2.87, "asymmetry": 0.65}, "C14": {"Vzz_1e21_V_per_m2": 3.59, "asymmetry": 0.31}, "O1": {"Vzz_1e21_V_per_m2": -10.3, "asymmetry": 0.66, "isotope": "17O", "quadrupole_coupling_size_MHz": 6.35, "highest_NQR_line_MHz": 1.78}, "O2": {"Vzz_1e21_V_per_m2": -10.5, "asymmetry": 0.64, "isotope": "17O", "quadrupole_coupling_size_MHz": 6.48, "highest_NQR_line_MHz": 1.82}, "O3": {"Vzz_1e21_V_per_m2": -22.7, "asymmetry": 0.59, "isotope": "17O", "quadrupole_coupling_size_MHz": 14.1, "highest_NQR_line_MHz": 3.98}, "O4": {"Vzz_1e21_V_per_m2": -22.6, "asymmetry": 0.61, "isotope": "17O", "quadrupole_coupling_size_MHz": 14.0, "highest_NQR_line_MHz": 3.94}, "O5": {"Vzz_1e21_V_per_m2": -22.3, "asymmetry": 0.65, "isotope": "17O", "quadrupole_coupling_size_MHz": 13.8, "highest_NQR_line_MHz": 3.86}, "O6": {"Vzz_1e21_V_per_m2": -22.5, "asymmetry": 0.62, "isotope": "17O", "quadrupole_coupling_size_MHz": 13.9, "highest_NQR_line_MHz": 3.93}, "N1": {"Vzz_1e21_V_per_m2": -5.27, "asymmetry": 0.46, "isotope": "14N", "quadrupole_coupling_size_MHz": 2.6, "highest_NQR_line_MHz": 2.25}, "N2": {"Vzz_1e21_V_per_m2": -5.02, "asymmetry": 0.18, "isotope": "14N", "quadrupole_coupling_size_MHz": 2.48, "highest_NQR_line_MHz": 1.98}, "N3": {"Vzz_1e21_V_per_m2": -2.26, "asymmetry": 0.05, "isotope": "14N", "quadrupole_coupling_size_MHz": 1.12, "highest_NQR_line_MHz": 0.852}, "N4": {"Vzz_1e21_V_per_m2": -2.21, "asymmetry": 0.05, "isotope": "14N", "quadrupole_coupling_size_MHz": 1.09, "highest_NQR_line_MHz": 0.833}, "H1": {"Vzz_1e21_V_per_m2": 2.87, "asymmetry": 0.12, "isotope": "2H", "quadrupole_coupling_size_MHz": 0.198, "highest_NQR_line_MHz": 0.155}, "H2": {"Vzz_1e21_V_per_m2": 2.93, "asymmetry": 0.08, "isotope": "2H", "quadrupole_coupling_size_MHz": 0.203, "highest_NQR_line_MHz": 0.156}, "H3": {"Vzz_1e21_V_per_m2": 2.92, "asymmetry": 0.08, "isotope": "2H", "quadrupole_coupling_size_MHz": 0.202, "highest_NQR_line_MHz": 0.155}, "H4": {"Vzz_1e21_V_per_m2": 2.67, "asymmetry": 0.07, "isotope": "2H", "quadrupole_coupling_size_MHz": 0.185, "highest_NQR_line_MHz": 0.142}, "H5": {"Vzz_1e21_V_per_m2": 2.69, "asymmetry": 0.06, "isotope": "2H", "quadrupole_coupling_size_MHz": 0.186, "highest_NQR_line_MHz": 0.142}, "H6": {"Vzz_1e21_V_per_m2": 2.84, "asymmetry": 0.01, "isotope": "2H", "quadrupole_coupling_size_MHz": 0.197, "highest_NQR_line_MHz": 0.148}, "H7": {"Vzz_1e21_V_per_m2": 2.98, "asymmetry": 0.09, "isotope": "2H", "quadrupole_coupling_size_MHz": 0.206, "highest_NQR_line_MHz": 0.159}, "H8": {"Vzz_1e21_V_per_m2": 2.79, "asymmetry": 0.02, "isotope": "2H", "quadrupole_coupling_size_MHz": 0.193, "highest_NQR_line_MHz": 0.146}, "H9": {"Vzz_1e21_V_per_m2": 2.97, "asymmetry": 0.11, "isotope": "2H", "quadrupole_coupling_size_MHz": 0.205, "highest_NQR_line_MHz": 0.159}, "H10": {"Vzz_1e21_V_per_m2": 2.75, "asymmetry": 0.02, "isotope": "2H", "quadrupole_coupling_size_MHz": 0.19, "highest_NQR_line_MHz": 0.143}}}, "ground_state": {"method": "r²SCAN+rVV10", "program": "dft", "energy_above_hull_meV_per_atom": 407, "magnetic_order": "ferromagnetic", "kind_of_order_is_decided_in_this_method": false}, "notes_on_the_results": {"notes": ["By Löwdin's projections, Co's d orbitals hold 7.28 electrons, and dxy + dx²−y² − (dxz + dyz)/2 − dz² is +0.31, with z along the axis of Vzz. These counts move charge from anions to cations, so they compare only between sites with like neighbours, and to about 0.03 electron. A positive imbalance makes Vzz more positive, but uneven p orbitals, which aren't counted, often outweigh it.", "The remaining notes are on the crystal's structure and ground state.", "Its volume ends 8% smaller than in the measured structure from which it began. The calculation leaves out thermal and zero-point expansion.", "The magnetic order is undecided, since the lowest states are too close to rank with confidence."]}, "run_times": {"this_property": ["r²SCAN+rVV10 single point with electric field gradients (69 atoms, 72 k-points, spin-polarised): 3.9 min on 16 vCPUs (AMD EPYC).", "r²SCAN+rVV10 single point (69 atoms, 72 k-points, spin-polarised): 4.5 min on 16 vCPUs (AMD EPYC).", "Together these used 2.2 vCPU-hours."]}}